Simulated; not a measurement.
{"formula": "In", "space_group": "I4/mmm", "property": "the elastic constants, and the bulk, shear and Young's moduli, in a hybrid", "method": {"name": "small strains in a hybrid, starting from the crystal as relaxed in r²SCANh", "program": "dft", "run_in": "r²SCANh", "as_run": ["The DFT code strained the relaxed crystal in r²SCANh. Its stresses are corrected for a coarse k-mesh by runs of r²SCAN. r²SCAN has next to no gap there, so that correction is rough. With unscreened exchange a metal's shear constants may be further off."], "by_quantity": ["elastic constant C₁₁, elastic constant C₁₂, elastic constant C₁₃, elastic constant C₃₃, elastic constant C₄₄, elastic constant C₆₆: r²SCANh; from a calculation that gave no moduli"], "in_general": "The crystal is strained slightly along each independent direction, in the hybrid that relaxed it and its own magnetic order. Each cell's atoms are relaxed on a coarse k-mesh, and r²SCAN's change of stress on a fine one corrects for that, except in a magnetic or correlated insulator, or where a strain nearly closes r²SCAN's gap. The moduli are Hill's means at 0 K. The DFT code relaxes the crystal and each strained cell's atoms, and gives the stresses. Our own scripts combine them and fit the constants."}, "caution": "Some of these results are doubtful; see the notes after them.", "values": {"bulk_modulus_in_GPa": null, "shear_modulus_in_GPa": null, "Young's_modulus_in_GPa": null}, "structure": {"cell": {"a": 3.279, "c": 4.849}, "sites": [["In", "2a", 0, 0, 0]], "relaxed_in": "r²SCANh", "starting_structure": "a measured one from the Crystallography Open Database"}, "notes_on_the_results": {"notes": ["The DFT code strained the relaxed crystal in r²SCANh. Its stresses are corrected for a coarse k-mesh by runs of r²SCAN. r²SCAN has next to no gap there, so that correction is rough. With unscreened exchange a metal's shear constants may be further off.", "Elastic constants in GPa (atoms relaxed under strains of about 2%, x along a and y in the plane of a and b): C₁₁ = 50.9, C₁₂ = 36.7, C₁₃ = 44.8, C₃₃ = 41.4, C₄₄ = 5.4, C₆₆ = 6.5.", "No moduli are given, since by these constants a strain in the proportions ε₁ = ε₂ = −0.5, ε₃ = 1 lowers the energy. That strain keeps the symmetry, and the relaxation was free to follow it, so the energy is nearly flat along it, or this cell lies between two wells. It doesn't show that the structure type is unstable.", "With 2,744 k-points on the coarse mesh in place of 1,728, it isn't clearly stable either."], "on_the_method": {"caveats": ["No moduli are given, since by these constants a strain in the proportions ε₁ = ε₂ = −0.5, ε₃ = 1 lowers the energy. That strain keeps the symmetry, and the relaxation was free to follow it, so the energy is nearly flat along it, or this cell lies between two wells. It doesn't show that the structure type is unstable.", "With 2,744 k-points on the coarse mesh in place of 1,728, it isn't clearly stable either."]}}, "run_times": {"this_calculation": ["r²SCAN relaxation in a fixed cell for the elastic constants (1 atom, 25×25×25 k-mesh, 1 step): 8 s on 4 vCPUs (AMD EPYC).", "r²SCAN relaxation in a fixed cell for the elastic constants, 4 runs (1 atom, 25×25×25 k-mesh, 1 step): 6 to 17 s each on 16 vCPUs (Intel Xeon), summing to 47 s.", "r²SCANh relaxation in a fixed cell for the elastic constants, 4 runs (1 atom, 12×12×12 k-mesh, 1 step): 51 s to 2.0 min each on 16 vCPUs, summing to 4.9 min.", "r²SCAN single point for the elastic constants, 12 runs (1 atom): from 2 s (12×12×12 k-mesh) to 17 s (25×25×25 k-mesh) on 4 vCPUs, summing to 78 s.", "r²SCANh single point for the elastic constants, 4 runs (1 atom, 14×14×14 k-mesh): 59 s to 4.0 min each on 16 vCPUs, summing to 7.9 min.", "Together these used 3.7 vCPU-hours."]}}